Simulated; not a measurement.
{"formula": "Sr2CdWO6", "space_group": "Fm-3m", "property": "band gap", "method": {"name": "HSE06, without phonons or spin–orbit coupling, but for the values that name the coupling", "program": "dft"}, "notes": ["The change that spin–orbit coupling makes to the gap is from HSE06 made self-consistent with it.", "The remaining notes are on the crystal's structure and ground state.", "A real form can lie above another if it is made at high pressure or temperature. DFT can also misrank two forms, as r²SCAN puts rutile above anatase, and hcp Co above bcc."], "caution": "The crystal's structure or ground state is in some doubt; see the notes after the results.", "structure": {"cell": {"a": 8.227}, "sites": [["Sr", "8c", 0.25, 0.25, 0.25], ["Cd", "4a", 0, 0, 0], ["W", "4b", 0.5, 0.5, 0.5], ["O", "24e", 0.2682, 0, 0]], "relaxed_in": "r²SCAN", "starting_structure": "a calculated one from the Materials Project"}, "values": {"band_gap_eV": 4.49, "gap_type": "indirect", "valence_top_at": "L", "conduction_bottom_at": "X", "least_direct_gap_eV": 4.65, "least_direct_gap_at": "L", "band_gap_with_spin_orbit_eV": 4.37, "least_direct_gap_with_spin_orbit_eV": 4.45}, "ground_state": {"method": "r²SCAN", "program": "dft", "energy_above_hull_meV_per_atom": 69, "band_gap_eV": 3.41, "band_gap_with_spin_orbit_eV": 3.29, "magnetic_order": "none"}, "notes_on_the_results": {"notes": ["The remaining notes are on the crystal's structure and ground state.", "The crystal lies 69 meV per atom above another structure of this formula, one from the Materials Project in space group P2_1/c."], "on_the_method": {"known_error": "In our tests on 35 oxides of early transition metals to which it gave over 4 eV, HSE06's gap was always wider than the measured one, mostly an edge of absorption, by 1.0 eV on average."}}, "run_times": {"this_property": ["HSE06 single point with band energies, 2 runs (10 atoms): 9 s (3×3×3 k-mesh, bands at 2 k-points) and 16 s (4×4×4 k-mesh, bands at 3 k-points) on 16 vCPUs.", "HSE06+SOC single point with band energies (10 atoms, 3×3×3 k-mesh, bands at 2 k-points): 18 s on 16 vCPUs (AMD EPYC).", "Together these used 11 vCPU-minutes."]}}